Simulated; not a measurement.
{"formula": "LuNiSi3", "space_group": "Cmmm", "property": "sound speeds, the Debye temperature, and rough estimates of the thermal conductivity", "method": {"name": "Christoffel's equation for sound, starting from the crystal as relaxed in r²SCAN", "program": "VASP 6.6.1", "run_in": "r²SCAN", "by_quantity": ["Debye temperature, longitudinal speed of sound, transverse speed of sound: r²SCAN, from the elastic constants"], "in_general": "The elastic constants, from strained cells in the ground state's own method, give the speeds and the Debye temperature. Cahill's model gives the conductivity of a glass, and Slack's formula a rough one for the crystal, with no scattering calculated and the anharmonicity guessed from Poisson's ratio. In our test on 51 measured crystals, with r²SCAN's elastic constants, Slack's was typically off by a factor of 2.6, either way. The ground state's own program gives the stresses. Our own scripts fit the elastic constants to them, and apply the published formulas."}, "caution": "Some of these results are doubtful; see the notes after them.", "values": {"longitudinal_sound_speed_of_a_polycrystal_in_km/s": 6.18, "shear_sound_speed_of_a_polycrystal_in_km/s": 3.71, "Debye_mean_of_the_sound_speeds_in_km/s": 4.09, "highest_sound_speed_in_any_direction_in_km/s": 6.96, "lowest_sound_speed_in_any_direction_in_km/s": 3.4, "acoustic_impedance_of_a_polycrystal_in_MRayl": 41.7, "Debye_temperature_from_the_elastic_constants_in_K": 487, "least_lattice_thermal_conductivity_at_300_K_by_Cahill's_model_in_W/(m_K)": 1.04, "lattice_thermal_conductivity_at_300_K_by_Slack's_formula_in_W/(m_K)": null}, "structure": {"cell": {"a": 3.886, "b": 20.737, "c": 3.885}, "sites": [["Lu", "4i", 0, 0.1692, 0], ["Ni", "4j", 0, 0.3889, 0.5], ["Si", "4i", 0, 0.4434, 0], ["Si", "4j", 0, 0.0567, 0.5], ["Si", "4j", 0, 0.2819, 0.5]], "relaxed_in": "r²SCAN", "starting_structure": "a calculated one, made by putting other elements into a structure from the Materials Project or the Crystallography Open Database and relaxing it with the learned potential PET-OMat"}, "notes_on_the_results": {"notes": ["Sound, from the elastic constants by VASP's r²SCAN: in a polycrystal 6.18 km/s lengthwise and 3.71 in shear, from a bulk modulus of 134 GPa, a shear modulus of 92.8 GPa and a density of 6.75 g/cm³. Its acoustic impedance is 41.7 MRayl.", "The three waves' speeds in km/s are 6.18, 3.89 and 3.40 along a; 6.96, 3.89 and 3.56 along b; 5.84, 3.56 and 3.40 along c. Over all directions they range from 3.40 to 6.96.", "Debye temperature: 487 K, from a mean speed of 4.09 km/s, which is over the single crystal's directions and weights the slowest waves most.", "Cahill's model gives 1.04 W/(m K) at 300 K for the conductivity that its lattice would have as a glass, which is roughly the least that it could have.", "In r²SCAN it is a metal, whose electrons carry and scatter heat, so Slack's estimate is left out.", "A strain moves atoms by up to 0.06 Å, so a constant may depend on the strain's size."]}, "run_times": {"this_calculation": ["The learned potential PET-OMat, finite-difference Hessian to precondition DFT's relaxation, 7 runs (10 atoms): 10 to 17 s each on 4 vCPUs, summing to 80 s.", "VASP, r²SCAN relaxation in a fixed cell for the elastic constants, 7 runs (10 atoms, 15×15×15 k-mesh): from 43 min (3 steps) to 1.7 h (4 steps) on 32 vCPUs, summing to 8.5 h.", "VASP, r²SCAN single point for the elastic constants (10 atoms, 15×15×15 k-mesh): 21 min on 16 vCPUs (Intel Xeon).", "Together these used 279 vCPU-hours."]}}